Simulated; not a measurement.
{"step": "CoCp2* → Co(Cp)* + (Cp)*", "abbreviations": {"Cp": "cyclopentadienyl, C5H5"}, "face": "Co(0001)", "about": "Part of a network of reactions for the thermal atomic layer deposition of Co on itself. The slab was cut from the crystal at rev-vdW-DF2's lattice (a = 2.478, c = 4.003 Å), and is 6.0 Å thick, with its lowest 50% of atoms held. It's a magnet in rev-vdW-DF2, with up to 1.7 μB on an atom, and the learned potentials that proposed its structures take no spin. In rev-vdW-DF2's tests of this slab with Cl, CO and an adatom, a finer k-mesh than the energies' moved an energy of adsorption by up to 0.02 eV (1.2%), a wider cell (where the site was the same) by 0.01 eV (0.7%), and more held layers by 0.02 eV (0.9%), where the percentages are of those energies' mean size. r²SCAN+rVV10 makes the clean slab a stronger magnet than rev-vdW-DF2 does (1.80 μB an atom against 1.67), and can stand apart on it: counted from CH₄ and H₂, it puts a C atom 0.67 eV higher, against at most 0.13 on the pure metals without spin.", "method": "Plane-wave PAW DFT in our DFT code. rev-vdW-DF2 made the structures and vibrations, from starts that learned potentials proposed, and r²SCAN+rVV10, optB88-vdW and RPBE are single points on those structures. optB88-vdW is close kin to rev-vdW-DF2, so their agreement shows little, and RPBE has no dispersion, so it binds large fragments too weakly. A star marks what is adsorbed. Each fragment is alone in its cell on a clean face, where a film that grows is crowded and rough. Energies are electronic, with no zero-point energy unless they say so. The slab is Co100, with its lowest 50 atoms held, in a cell of 1.33 nm² by 25 Å, with a dipole correction. Its k-mesh is 2×2 shifted for structures and 2×2 shifted for energies, which are extrapolated from a Gaussian smearing of 0.2 eV. Each energy had a search for lower electronic states. rev-vdW-DF2's also tested for a magnet, and the other methods have spin only where it found one. Wavenumbers are with the slab held still, so by the reduced mass the stretch of a bond to one of its atoms is too low, by up to about half where that atom is much the lighter. Reactants and products are each at their lowest found, and apart, from runs that aren't among those timed here. For a metal complex that any cycle doses, a whole silane, H2, O2, O3 and N2O, that is only among the forms in which it lands from the gas. Free molecules and solids were relaxed in rev-vdW-DF2 too, in cells and meshes of their own, and each method has one cutoff for them and the slab. Atoms count as bonded within 1.22 times the sum of their covalent radii plus 0.1 Å, and hollows of different stacking aren't told apart.", "search": "The learned potential PET-MAD began 32 scans, and refined the lowest, which it also tried at 24 other places. Another learned potential climbed from 32 copies of the lowest tops. DFT tried 4 of the lowest paths, and a lower one may exist. Moves between sites and conformers are taken to be faster than the step. One calculator jumped between all these structures, which is the likely cause of any warning on its trajectory's energy.", "known_errors": ["Against 15 barriers of small molecules on Ru, Rh, Ir and NiAl, derived from measurements (three are those of functionals that match molecular beams, one of them RPBE), the mean absolute error was 0.41 eV (46% of the mean size) in rev-vdW-DF2, 0.50 (55%) in r²SCAN+rVV10, 0.35 (39%) in optB88-vdW and 0.16 (18%) in RPBE. On average rev-vdW-DF2 put the 7 from the gas 0.56 eV (77%) too low, the 5 splittings on the surface 0.29 eV (31%) too low and the 3 recombinations 0.28 eV (22%) too high. In rev-vdW-DF2, 29 differences between them of over 0.2 eV (0.87 on average) were 58% off, and 86% had the right sign. So rev-vdW-DF2 missed our pass mark (0.2 eV and 25%, with differences under 50% off and 85% right in sign). RPBE met it. Trends between faces are barely tested. No measured case had a halogen, a precursor or a large ligand, or was on Mo or a silicide.", "In all 26 whole reactions that were checked against tabulated enthalpies (of metal halides, carbonyls and RuO₄), all four methods put the way from the gaseous precursor to the film too far uphill, by a mean 1.6 to 1.9 eV a molecule (47% to 57% of the mean size). Their spread doesn't show this error, and how it's shared among the steps is unknown.", "A random 162 steps were searched again on PET-MAD alone, about three times as hard and from another seed. In rev-vdW-DF2 its top was over 0.1 eV lower (about 14% of a typical barrier) in 24, and that much higher in 11. Only 10 of the lower ones were converged saddles that lead to the products, and those were at most 0.5 eV lower.", "As a test of the program alone, VASP made r²SCAN+rVV10 single points on the same structures for 1099 steps of smaller fragments without spin. Its barriers differed from our DFT code's by a mean 0.004 eV (0.6% of their mean size), and by at most 0.03."], "outcome": "The top is a saddle that was converged on DFT's forces, with a negative curvature along its mode. DFT relaxations from its two sides gave the structures before and after it. Those could stop at 0.05 eV/Å, so either may be a shelf and no true minimum. The saddle's mode hardly changes the reacting Co–C distance, so it's mainly another motion, such as a turn, a slide or an approach to the slab.", "top_above_the_reactants_eV": {"rev-vdW-DF2": 1.0, "r²SCAN+rVV10": 0.91, "optB88-vdW": 1.12, "RPBE": 1.58, "range": "0.67 eV, 58% of their mean size (0.21 eV without RPBE)"}, "top_above_the_free_molecule_eV": {"rev-vdW-DF2": -0.39, "r²SCAN+rVV10": -0.4, "optB88-vdW": -0.3, "RPBE": 1.47, "range": "1.87 eV, 292% of their mean size (0.10 eV without RPBE)", "signs": "differ, but only by RPBE's"}, "reaction_energy_eV": {"rev-vdW-DF2": -1.57, "r²SCAN+rVV10": -1.7, "optB88-vdW": -1.46, "RPBE": -0.71, "range": "0.99 eV, 73% of their mean size (0.24 eV without RPBE)", "signs": "agree"}, "rates": {"about": "By transition-state theory, at kT/h over the highest in free energy of the top and the two sides, with no tunnelling, diffusion or count of equivalent paths. Where two fragments meet, a constant is per site, and is to be multiplied by both coverages. The adsorbate's atoms vibrate harmonically on a rigid slab, with imaginary modes and those under 50 cm⁻¹ raised to that, which understates the entropy of what is loosely bound.", "°C": [200, 300, 400], "forward": {"rev-vdW-DF2_zero_point_change_to_the_top_eV": -0.18, "rev-vdW-DF2_prefactor_over_the_top_at_300_°C_per_s": "8.4e+11", "log10_rate_constant_per_s": {"rev-vdW-DF2": [3.2, 4.7, 5.8], "r²SCAN+rVV10": [4.0, 5.5, 6.5], "optB88-vdW": [1.8, 3.6, 4.9], "RPBE": [-3.0, -0.4, 1.5], "range": [7.0, 5.9, 5.0], "range_without_RPBE": [2.2, 1.9, 1.6]}}, "backward": {"rev-vdW-DF2_zero_point_change_to_the_top_eV": -0.09, "rev-vdW-DF2_prefactor_over_the_top_at_300_°C_per_s": "2.1e+12", "log10_rate_constant_per_s": {"rev-vdW-DF2": [-14.1, -9.5, -6.2], "r²SCAN+rVV10": [-14.7, -9.9, -6.6], "optB88-vdW": [-14.3, -9.6, -6.4], "RPBE": [-11.2, -7.1, -4.2], "range": [3.5, 2.8, 2.4], "range_without_RPBE": [0.6, 0.4, 0.4]}}, "from_the_gas": {"about": "Of an ideal gas that is trapped at every collision, and then either leaves or takes this step, on 15 sites a nm².", "collisions_per_site_and_s_at_10_Pa": [5900.0, 5300.0, 4900.0], "log10_chance_per_collision": {"rev-vdW-DF2": [-0.7, -1.3, -1.8], "r²SCAN+rVV10": [-0.6, -1.3, -1.8], "optB88-vdW": [-1.6, -2.2, -2.6], "RPBE": [-20.4, -17.7, -15.8], "range": [19.8, 16.4, 14.0], "range_without_RPBE": [1.0, 0.9, 0.8]}}}, "in_rev-vdW-DF2": {"apart": {"CoCp2*": "no bond to the slab", "Co(Cp)*": "Co to 3 Co", "(Cp)*": "C to 1 Co (×4); C to 2 Co"}, "along_the_path": {"before": {"eV_against_the_top_on_the_structures_mesh": -0.97, "parting_Co1–C20_Å": 2.07, "bonded": "C to 1 Co (×2); C to 3 Co"}, "top": {"eV_against_the_top_on_the_structures_mesh": 0.0, "parting_Co1–C20_Å": 2.0, "bonded": "C to 1 Co (×4); C to 2 Co"}, "after": {"eV_against_the_top_on_the_structures_mesh": -2.36, "parting_Co1–C20_Å": 4.42, "bonded": "Co to 3 Co; C to 1 Co (×5)"}}, "at_the_top": {"bonds_to_the_slab_Å": {"C12–Co(s)": [2.16], "C14–Co(s)": [2.2], "C16–Co(s)": [1.99], "C18–Co(s)": [2.1, 2.32], "C20–Co(s)": [2.15]}, "own_bonds_Å": {"Co1–C2": 2.07, "Co1–C4": 2.03, "C2–C4": 1.44, "Co1–C6": 2.07, "C4–C6": 1.44, "Co1–C8": 2.08, "C6–C8": 1.42, "Co1–C10": 2.08, "C2–C10": 1.43, "C8–C10": 1.44, "C12–C14": 1.43, "C14–C16": 1.47, "Co1–C18": 2.03, "C16–C18": 1.48, "Co1–H19": 1.73, "C18–H19": 1.19, "Co1–C20": 2.0, "C12–C20": 1.48, "C18–C20": 1.5}, "bader_charge_e": -0.39, "bader_charges_e": {"Co1": 0.62, "C2": -0.11, "C4": -0.11, "C6": -0.11, "C8": -0.11, "C10": -0.11, "C12": -0.12, "C14": -0.13, "C16": -0.13, "C18": -0.35, "C20": -0.28}, "work_function_eV": {"clean": 5.22, "with_it": 4.28}, "d_band_centre_of_the_bonded_atoms_when_clean_eV": -1.39, "moment_of_the_cell_μB": {"clean": 165.6, "with_it": 164.81}, "largest_move_of_a_slab_atom_Å": 0.18, "wavenumbers_cm-1": "62i 37 44 50 58 86 100 113 200 245 336 352 363 366 465 538 552 569 580 673 681 732 744 758 775 789 795 803 809 817 855 861 868 873 944 966 984 995 1021 1034 1038 1040 1104 1185 1219 1242 1252 1300 1316 1328 1336 1392 1408 2158 2730 3056 3081 3095 3119 3126 3134 3139 3151", "structure_Å": "Co1 0.00 0.00 3.39; C2 0.03 -0.07 5.45; H3 -0.50 0.62 6.11; C4 1.34 0.12 4.90; H5 1.99 0.97 5.08; C6 1.66 -1.03 4.09; H7 2.57 -1.18 3.52; C8 0.52 -1.88 4.10; H9 0.41 -2.81 3.53; C10 -0.49 -1.30 4.94; H11 -1.47 -1.71 5.13; C12 -0.14 2.93 2.19; H13 0.49 3.71 2.62; C14 -1.56 2.99 2.13; H15 -2.15 3.80 2.56; C16 -2.10 1.64 1.96; H17 -3.01 1.31 2.47; C18 -0.94 0.73 1.74; H19 -1.07 -0.40 2.08; C20 0.28 1.52 2.11; H21 1.33 1.24 1.85; Co(s) -0.69 3.48 0.17; Co(s) -2.00 1.26 0.00; Co(s) -0.71 -0.84 0.05; Co(s) 0.59 1.30 -0.01"}}, "notes": ["CoCp2* is taken as it lands from the gas, with no full bond from its Co to the slab. A form with one may be much lower, and may be the one in which it lands on another face.", "Whatever has over nine atoms other than H is in a wider cell than the rest. Each energy is taken against its own cell's clean slab."], "doubts": ["Some of these results are doubtful; see the notes after them."], "notes_on_the_results": {"doubts": ["The top changes the cell's moment by -0.8 μB in rev-vdW-DF2, but by +1.5 in r²SCAN+rVV10, so their magnetic states may differ.", "On PET-MAD the molecule broke as it landed in 16 of 112 tries, so it probably also has a faster way to split than this one."]}, "run_times": ["a search for a fragment's poses with the learned potential PET-MAD (121 atoms): 1,423 s on 16 vCPUs (Intel Xeon).", "a search for a step's saddles with the learned potential PET-MAD (121 atoms): 4,478 s on 16 vCPUs (Intel Xeon).", "rev-vdW-DF2 search for a saddle and its ends in our DFT code, with the learned potential PET-MAD choosing the steps (121 atoms): 13,667 s on 16 vCPUs (AMD EPYC).", "rev-vdW-DF2 relaxation of a slab in our DFT code (100 atoms): 225 s on 16 vCPUs (AMD EPYC).", "rev-vdW-DF2 single point on a slab in our DFT code, with a search for lower electronic states, 3 runs (100 to 121 atoms): 421 to 685 s each on 16 vCPUs (AMD EPYC, Intel Xeon).", "r²SCAN+rVV10 single point on a slab in our DFT code, with a search for lower electronic states, 2 runs (100 to 121 atoms): 836 to 1,290 s each on 16 vCPUs (Intel Xeon).", "optB88-vdW single point on a slab in our DFT code, with a search for lower electronic states, 2 runs (100 to 121 atoms): 289 to 823 s each on 16 vCPUs (AMD EPYC, Intel Xeon).", "RPBE single point on a slab in our DFT code, with a search for lower electronic states, 2 runs (100 to 121 atoms): 297 to 451 s each on 16 vCPUs (AMD EPYC, Intel Xeon).", "searches for saddles and their ends with a learned potential, and not DFT (121 atoms): 19 s on one shared H100.", "rev-vdW-DF2 force constants of an adsorbate by finite differences in our DFT code, 4 runs (121 atoms): 1,713 to 11,569 s each on 16 vCPUs (AMD EPYC, Intel Xeon)."]}